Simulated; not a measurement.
{"material": "amorphous Si₅₉Al₂₅Ti₁₆ oxide", "family": "silicate glasses and oxynitrides", "design": {"base": "Si", "second": "Al", "second_percent": 25, "third": "Ti", "third_percent": 16, "fourth": null, "fourth_percent": 0, "nitrogen": 0}, "nominal_atomic_percent": {"Al": 8.7, "O": 65.22, "Si": 20.52, "Ti": 5.57}, "method": "One cell of this glass, which learned potentials quenched from the melt and DFT then relaxed. One cell's values scatter about the glass's. Springs kept the hot anions from pairing. So fast a quench leaves more disorder than a real glass has, and the composition may really crystallise or unmix. VASP then calculated the cells in r²SCAN+rVV10 at one k-point, without spin. A cell counts as relaxed if no force is over 0.15 eV/Å. A learned potential proposes how the ions follow a strain or a field, and directions in which it slides are pinned. That can leave one cell's modulus a fifth too high. The moduli are Voigt's averages, an upper bound. Neighbours are counted within 1.32 times the cation's usual distance to its three nearest anions, and their means are over the cations. The mean bond length averages each kind of bond's median. The formation energy is from the elements' crystals and molecules, whose runs had their own cutoff and k-meshes, with no correction. The electrons' responses are plain r²SCAN's. The spectrum is of independent electrons on a finer mesh, with the empty bands raised by HSE06's shift. Tauc's line is fitted where α is 30,000 to 200,000 per cm, and no gap is given where it ends well below the cells' lowest transitions. The index is at 633 nm, from ε∞ in a finite field, with that spectrum's dispersion.", "check_against_measurements": {"summary": "Against measurements on dense films and bulk glasses of oxides and oxynitrides, this method's mean error, and its root-mean-square error in a change, were: density 1% low and 5% (45 cases); Young's modulus 18% low and 21% (29 cases); index 1% high and 3% (34 cases); dielectric constant κ 3% low and 37% (76 cases); Tauc gap 13% low and 23% (31 cases, and 1 with no value). Over amorphous materials of all sorts, they were 1% high and 2% for 50 bond lengths, and 1% high and 13% for 53 coordination numbers. No formation energy or thermal conductivity was compared.", "properties": {"density": {"bar": "met", "least_change_taken_as_resolved": "12%"}, "Young's modulus": {"bar": "missed, with an error in a change of 21% (23% among films), against a bar of 11% and 64% for predicting no change", "least_change_taken_as_resolved": "26%"}, "refractive index": {"bar": "missed, with an error in a change of 4.1% among films, against a bar of 3.5% and 19% for predicting no change", "least_change_taken_as_resolved": "7%"}, "dielectric constant κ": {"bar": "missed, with an error in a change of 37% (45% among films), against a bar of 15% and 90% for predicting no change", "least_change_taken_as_resolved": "45%"}, "Tauc gap": {"bar": "missed, with an error in a change of 23%, against a bar of 9% and 39% for predicting no change", "least_change_taken_as_resolved": "26%"}, "mean bond length": {"bar": "missed, with an error in a change of 2.7% among films, against a bar of 2% and 22% for predicting no change", "least_change_taken_as_resolved": "4%"}, "mean coordination number": {"bar": "missed, with an error in a change of 13% (15% among films), against a bar of 10% and 69% for predicting no change", "least_change_taken_as_resolved": "17%"}}}, "atoms_in_the_cell": {"Al": 10, "O": 67, "Si": 21, "Ti": 5}, "density_g_per_cm3": 2.743, "youngs_modulus_gpa": 81.14, "mean_coordination": 4.111, "mean_bond_length_angstrom": 1.698, "formation_energy_ev_per_atom": -3.06, "static_dielectric_constant": 6.382, "refractive_index": 1.642, "tauc_gap_ev": 4.277, "bulk_modulus_gpa": 53.231, "shear_modulus_gpa": 32.561, "electronic_dielectric_constant": 2.643, "hse06_gap_between_levels_at_gamma_ev": 4.643, "failures": [], "structure_from_the_learned_potential": {"cubic_cell_side_angstrom": 10.973, "positions_angstrom": {"Al": [[2.313, 9.139, 10.883], [10.704, 9.281, 5.463], [10.625, 6.485, 2.667], [9.519, 1.75, 4.492], [1.749, 7.855, 4.407], [10.528, 3.411, 1.849], [2.371, 3.224, 0.665], [10.01, 5.458, 10.76], [0.197, 0.802, 0.459], [8.735, 10.587, 9.611]], "O": [[9.887, 6.065, 4.153], [0.718, 1.928, 5.682], [10.082, 9.731, 8.893], [7.608, 2.35, 10.05], [1.423, 6.67, 3.117], [5.621, 8.153, 4.836], [9.058, 8.755, 5.496], [4.145, 7.216, 2.328], [5.173, 3.102, 10.281], [3.309, 2.271, 1.748], [1.107, 1.022, 8.209], [4.175, 1.35, 4.088], [9.942, 3.826, 10.209], [4.657, 3.873, 3.291], [4.384, 4.674, 8.311], [4.883, 7.265, 8.103], [7.897, 9.596, 3.252], [1.664, 8.783, 1.523], [7.729, 10.929, 8.267], [6.975, 7.67, 1.66], [2.139, 10.903, 3.011], [1.646, 8.597, 9.164], [10.75, 10.744, 1.826], [2.64, 3.375, 9.941], [5.363, 0.11, 6.936], [6.999, 2.109, 6.972], [5.937, 5.995, 3.814], [0.594, 4.679, 5.577], [2.522, 4.873, 1.327], [9.365, 2.362, 8.15], [2.905, 0.529, 6.337], [7.575, 7.1, 8.399], [8.326, 9.808, 0.146], [6.951, 6.223, 6.107], [10.736, 2.926, 3.606], [3.986, 9.506, 0.063], [2.395, 6.321, 8.109], [3.019, 8.962, 4.73], [7.908, 4.459, 7.686], [0.742, 2.441, 0.937], [8.97, 2.839, 1.461], [1.292, 10.67, 10.557], [6.469, 2.024, 1.418], [0.495, 9.071, 3.842], [9.789, 1.049, 10.307], [6.182, 5.146, 1.402], [9.584, 6.168, 6.81], [4.9, 9.838, 2.867], [9.835, 10.97, 4.795], [0.211, 6.333, 9.792], [5.942, 6.732, 10.402], [2.331, 3.282, 4.08], [2.544, 7.132, 10.764], [7.354, 10.827, 5.585], [6.021, 9.152, 9.361], [5.699, 0.529, 10.374], [0.71, 10.206, 6.596], [8.416, 6.079, 0.103], [8.22, 1.362, 3.415], [9.092, 2.952, 5.664], [3.744, 10.624, 8.794], [10.646, 5.152, 1.495], [4.05, 2.176, 8.031], [0.607, 7.423, 5.713], [4.245, 6.066, 6.003], [7.272, 3.746, 3.268], [9.904, 7.832, 1.818]], "Si": [[1.619, 6.948, 9.398], [8.343, 3.01, 7.069], [0.901, 3.3, 4.773], [6.927, 0.49, 6.999], [4.884, 10.184, 9.919], [10.616, 6.048, 5.575], [3.935, 6.049, 7.63], [7.714, 2.448, 2.379], [6.224, 1.999, 10.792], [5.641, 6.6, 5.302], [1.316, 0.776, 6.641], [5.993, 4.643, 2.929], [3.626, 2.633, 3.27], [8.43, 10.037, 4.73], [0.967, 9.895, 2.499], [6.149, 7.576, 9.049], [8.036, 6.016, 7.265], [9.187, 2.517, 9.748], [4.007, 0.659, 7.548], [6.94, 6.333, 0.62], [4.027, 3.336, 9.156]], "Ti": [[8.507, 8.904, 1.655], [2.625, 6.58, 1.605], [5.54, 8.195, 2.993], [0.737, 10.223, 8.76], [3.631, 10.552, 3.983]]}}, "structure_relaxed_by_dft": {"cubic_cell_side_angstrom": 10.954, "positions_angstrom": {"Al": [[2.31, 9.115, 10.877], [10.676, 9.262, 5.463], [10.597, 6.47, 2.662], [9.506, 1.749, 4.485], [1.751, 7.838, 4.411], [10.518, 3.398, 1.838], [2.386, 3.215, 0.666], [9.985, 5.448, 10.738], [0.207, 0.806, 0.462], [8.727, 10.557, 9.593]], "O": [[9.854, 6.053, 4.146], [0.706, 1.921, 5.668], [10.072, 9.678, 8.902], [7.604, 2.33, 10.031], [1.41, 6.658, 3.121], [5.641, 8.153, 4.818], [9.032, 8.733, 5.487], [4.133, 7.208, 2.317], [5.18, 3.125, 10.244], [3.328, 2.252, 1.74], [1.1, 1.027, 8.206], [4.192, 1.345, 4.109], [9.935, 3.817, 10.188], [4.673, 3.846, 3.296], [4.374, 4.675, 8.269], [4.863, 7.271, 8.07], [7.884, 9.573, 3.237], [1.662, 8.774, 1.537], [7.736, 10.898, 8.24], [6.946, 7.654, 1.65], [2.154, 10.896, 3.037], [1.648, 8.586, 9.146], [10.746, 10.75, 1.839], [2.638, 3.38, 9.922], [5.349, 0.093, 6.941], [6.979, 2.1, 6.964], [5.923, 5.99, 3.796], [0.601, 4.673, 5.562], [2.526, 4.855, 1.339], [9.355, 2.353, 8.128], [2.889, 0.518, 6.327], [7.554, 7.106, 8.377], [8.302, 9.797, 0.15], [6.933, 6.193, 6.095], [10.717, 2.922, 3.591], [3.983, 9.487, 0.088], [2.379, 6.313, 8.081], [3.044, 8.923, 4.707], [7.885, 4.45, 7.69], [0.758, 2.438, 0.936], [8.973, 2.796, 1.448], [1.303, 10.654, 10.552], [6.452, 2.031, 1.418], [0.508, 9.065, 3.854], [9.79, 1.035, 10.279], [6.155, 5.13, 1.387], [9.565, 6.152, 6.808], [4.91, 9.848, 2.841], [9.816, 10.949, 4.791], [0.192, 6.334, 9.771], [5.911, 6.722, 10.369], [2.335, 3.263, 4.066], [2.524, 7.117, 10.749], [7.324, 10.802, 5.566], [6.006, 9.153, 9.347], [5.669, 0.547, 10.35], [0.692, 10.187, 6.599], [8.392, 6.068, 0.102], [8.195, 1.357, 3.422], [9.068, 2.954, 5.65], [3.714, 10.599, 8.789], [10.624, 5.14, 1.489], [4.036, 2.169, 8.014], [0.598, 7.411, 5.709], [4.224, 6.075, 5.966], [7.297, 3.762, 3.245], [9.892, 7.823, 1.816]], "Si": [[1.608, 6.937, 9.374], [8.322, 3.005, 7.059], [0.903, 3.29, 4.759], [6.911, 0.48, 6.987], [4.862, 10.174, 9.914], [10.591, 6.033, 5.568], [3.919, 6.052, 7.593], [7.707, 2.439, 2.371], [6.21, 2.008, 10.77], [5.635, 6.596, 5.281], [1.302, 0.774, 6.637], [5.994, 4.632, 2.92], [3.637, 2.611, 3.269], [8.407, 10.018, 4.718], [0.979, 9.894, 2.514], [6.126, 7.579, 9.022], [8.015, 6.005, 7.259], [9.182, 2.504, 9.729], [3.99, 0.649, 7.54], [6.908, 6.321, 0.607], [4.023, 3.342, 9.127]], "Ti": [[8.479, 8.875, 1.648], [2.61, 6.567, 1.611], [5.523, 8.195, 2.976], [0.738, 10.206, 8.761], [3.654, 10.528, 3.992]]}}, "run_times": ["melt and quench on the learned potential PET-MAD-S 1.6 (with VASP's single points, to correct its pressure), 6 runs (98 to 103 atoms): 3,105 to 7,749 s each on 4 vCPUs (AMD EPYC, Intel Xeon).", "r²SCAN+rVV10 relaxation in VASP, 6 runs (98 to 103 atoms): 294 to 569 s each on 16 vCPUs (AMD EPYC, Intel Xeon).", "r²SCAN response to a field in VASP, 4 runs (98 to 103 atoms): 1,105 to 1,925 s each on 16 vCPUs (AMD EPYC, Intel Xeon).", "r²SCAN response to a field in VASP (again, by damped steps, as the Born charges had missed their sum rule), 2 runs (98 to 101 atoms): 1,566 to 2,150 s each on 16 vCPUs (AMD EPYC).", "r²SCAN+rVV10 force constants in VASP, 4 runs (98 to 103 atoms): 648 to 805 s each on 16 vCPUs (AMD EPYC).", "r²SCAN+rVV10 elastic constants in VASP, 6 runs (98 to 103 atoms): 665 to 1,311 s each on 16 vCPUs (AMD EPYC, Intel Xeon).", "HSE06 levels in VASP, 4 runs (98 to 103 atoms): 157 to 231 s each on 16 vCPUs (AMD EPYC).", "r²SCAN optical spectrum in VASP, 4 runs (98 to 103 atoms): 392 to 929 s each on 16 vCPUs (AMD EPYC, Intel Xeon)."]}